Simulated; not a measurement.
{"formula": "Cs2KMnF6", "space_group": "Fm-3m", "property": "the elastic constants, and the bulk, shear and Young's moduli", "method": {"name": "small strains, starting from the crystal as relaxed in PBE+D3", "program": "our DFT code", "run_in": "PBE+D3", "as_run": ["Our DFT code strained the relaxed crystal, in PBE+D3."], "in_general": "The cell is strained slightly along each independent direction, its atoms are relaxed, and the elastic constants are read from the stresses, in the ground state's own method and magnetic order. The moduli are Hill's means for a dense polycrystal at 0 K. They say how a perfect crystal gives at first, and nothing of when it yields or breaks. Our DFT code, VASP or ABINIT gives the forces and stresses, and our own scripts fit the constants to them. Outside our DFT code they also relax the atoms, and they correct VASP's stress for its cutoff."}, "notes": ["Our DFT code strained the relaxed crystal, in PBE+D3."], "caution": "Some of these results are doubtful; see the notes after them.", "structure": {"cell": {"a": 9.113}, "sites": [["Cs", "8c", 0.25, 0.25, 0.25], ["K", "4a", 0, 0, 0], ["Mn", "4b", 0.5, 0.5, 0.5], ["F", "24e", 0.2846, 0, 0]], "relaxed_in": "PBE+D3", "starting_structure": "a calculated one from the Materials Project"}, "values": {"bulk_modulus_in_GPa": null, "shear_modulus_in_GPa": null, "Young's_modulus_in_GPa": null}, "notes_on_the_results": {"notes": ["Stiffness: no reliable result. A strained cell lies 2.1 meV per atom lower than it would if its stress were linear in the strain, so the stresses give no reliable elastic constants. That can happen where a strain lets an open shell's orbitals or spins settle into another state, or where the crystal is near an instability.", "A linear fit to the stresses all the same gives, in GPa, C₁₁ = −13.3, C₁₂ = 57.6, C₄₄ = 14.0 (atoms relaxed under strains of about 1%, averaged over magnetic domains). By those the crystal would be mechanically unstable. These numbers may be far off, and don't count as results."]}, "run_times": {"this_calculation": ["Our DFT code, PBE+D3 relaxation in a fixed cell for the elastic constants, 5 runs (10 atoms, 11×11×11 k-mesh, spin-polarised): from 14 s (1 step) to 4.0 min (11 steps) on 16 vCPUs (AMD EPYC), summing to 11 min.", "Our DFT code, PBE+D3 single point for the elastic constants (10 atoms, 11×11×11 k-mesh, spin-polarised): 13 s on 16 vCPUs (AMD EPYC).", "Together these used 3.0 vCPU-hours."]}}